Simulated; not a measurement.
{"formula": "Ag2HgCdF8", "space_group": "F222", "property": "magnetic ground state among collinear orders", "method": {"name": "r²SCAN", "program": "dft", "known_error": "On insulators without a U in our tests, it told rightly whether a magnet has a net moment or is an antiferromagnet in 124 of 135, missed measured ordered moments by 0.4 μB on average, and gave an order to 9 of 22 that really have none. Its competing phases and elements may have used any of our builds. Put on one zero, their energies agreed within 0.13 meV per atom in nine of ten, but about one magnetic run in fifty ended in another state."}, "notes": ["The moments are spins alone, and a site's is that within a sphere whose radius is about 0.4 of its atom's shortest bond.", "A label such as Ag1 counts that element's sites, in the structure's order.", "The values with spin–orbit coupling rest on a further run, with no atom moved and the spins started along c. All the others leave it out."], "caution": "Some of these results are doubtful; see the notes after them.", "values": {"magnetic_order": "ferromagnetic", "kind_of_order_is_decided_in_this_method": false, "net_moment_μB_per_formula_unit": 2.0, "magnetisation_T": 0.14, "site_moments_μB": {"Ag1": 0.58, "Ag2": 0.58, "F1": 0.1, "F2": 0.1}, "with_spin_orbit": {"sizes_of_spin_moments_μB": {"Ag": 0.57}, "net_spin_moment_μB_per_formula_unit": 1.98}, "without_it_on_the_same_k_points": {"sizes_of_spin_moments_μB": {"Ag": 0.58}, "net_spin_moment_μB_per_formula_unit": 2.0}, "list_of_orders": [{"order": "parallel spins", "energy_meV_per_magnetic_atom": 0}, {"order": "spins opposed in 1/4 of the Ag1–Ag2 pairs at 3.88 Å, half of the Ag1–Ag1 pairs at 5.50 Å and half at 6.55 Å", "energy_meV_per_magnetic_atom": 0.2}, {"order": "spins opposed in half of the Ag1–Ag2 pairs at 3.88 Å, half of the Ag1–Ag1 pairs at 5.50 Å and half at 6.55 Å", "energy_meV_per_magnetic_atom": 0.8}, {"order": "spins opposed in all of the Ag1–Ag2 pairs at 3.88 Å, none of the Ag1–Ag1 pairs at 5.50 Å and none at 6.55 Å", "energy_meV_per_magnetic_atom": 2.6}]}, "structure": {"cell": {"a": 7.206, "b": 8.323, "c": 10.939}, "sites": [["Ag", "4a", 0, 0, 0], ["Ag", "4c", 0.25, 0.25, 0.25], ["Hg", "4d", 0.25, 0.25, 0.75], ["Cd", "4b", 0, 0, 0.5], ["F", "16k", 0.0277, 0.2243, 0.3754], ["F", "16k", 0.228, 0.0231, 0.8787]], "relaxed_in": "r²SCAN", "starting_structure": "a calculated one from the Alexandria database"}, "ground_state": {"method": "r²SCAN", "program": "dft", "energy_above_hull_meV_per_atom": 23}, "notes_on_the_results": {"notes": ["By their coarse meshes of k-points, the list's energies can be several meV off.", "The magnetic order is undecided, since the lowest states are too close to rank with confidence. One of them has opposed spins and no net moment, and the values are for another.", "This is the lowest state found from nine collinear starts. The list's distances and energies, per Ag, are from rougher runs with fewer k-points, on the structure relaxed from parallel spins. With the full k-points, and relaxed only where that promised a gain, the best other state lies 0.2 meV per Ag higher. The gap depends on the order: in r²SCAN and on the same k-points, another state, with opposed spins and no net moment, has a gap that is 0.15 eV wider. The list leaves out further states, from +1.0 up.", "Without a U, the gap in r²SCAN of a compound with moments on an open d shell can be several times too narrow."]}}